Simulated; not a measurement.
{"material": "amorphous Zr₅₇Ba₃₃Ti₁₀ oxide", "family": "optical oxide films and glasses", "design": {"base": "Zr", "second": "Ti", "second_percent": 10, "third": "Ba", "third_percent": 33, "fourth": null, "fourth_percent": 0}, "nominal_atomic_percent": {"Ba": 12.36, "O": 62.55, "Ti": 3.75, "Zr": 21.35}, "method": "One cell of this glass, which learned potentials quenched from the melt and DFT then relaxed. One cell's values scatter about the glass's. Springs kept the hot anions from pairing. So fast a quench leaves more disorder than a real glass has, and the composition may really crystallise or unmix. VASP then calculated the cells in r²SCAN+rVV10 at one k-point, without spin. A cell counts as relaxed if no force is over 0.15 eV/Å. A learned potential proposes how the ions follow a strain or a field, and directions in which it slides are pinned. That can leave one cell's modulus a fifth too high. The moduli are Voigt's averages, an upper bound. Neighbours are counted within 1.32 times the cation's usual distance to its three nearest anions, and their means are over the cations. The mean bond length averages each kind of bond's median. The formation energy is from the elements' crystals and molecules, whose runs had their own cutoff and k-meshes, with no correction. The electrons' responses are plain r²SCAN's. The spectrum is of independent electrons on a finer mesh, with the empty bands raised by HSE06's shift. Tauc's line is fitted where α is 30,000 to 200,000 per cm, and no gap is given where it ends well below the cells' lowest transitions. The index is at 633 nm, from ε∞ in a finite field, with that spectrum's dispersion.", "check_against_measurements": {"summary": "Against measurements on dense films and bulk glasses of oxides and oxynitrides, this method's mean error, and its root-mean-square error in a change, were: density 1% low and 5% (45 cases); Young's modulus 18% low and 21% (29 cases); index 1% high and 3% (34 cases); dielectric constant κ 3% low and 37% (76 cases); Tauc gap 13% low and 23% (31 cases, and 1 with no value). Over amorphous materials of all sorts, they were 1% high and 2% for 50 bond lengths, and 1% high and 13% for 53 coordination numbers. No formation energy or thermal conductivity was compared.", "properties": {"density": {"bar": "met", "least_change_taken_as_resolved": "12%"}, "Young's modulus": {"bar": "missed, with an error in a change of 21% (23% among films), against a bar of 11% and 64% for predicting no change", "least_change_taken_as_resolved": "26%"}, "refractive index": {"bar": "missed, with an error in a change of 4.1% among films, against a bar of 3.5% and 19% for predicting no change", "least_change_taken_as_resolved": "7%"}, "dielectric constant κ": {"bar": "missed, with an error in a change of 37% (45% among films), against a bar of 15% and 90% for predicting no change", "least_change_taken_as_resolved": "57%"}, "Tauc gap": {"bar": "missed, with an error in a change of 23%, against a bar of 9% and 39% for predicting no change", "least_change_taken_as_resolved": "26%"}, "mean bond length": {"bar": "missed, with an error in a change of 2.7% among films, against a bar of 2% and 22% for predicting no change", "least_change_taken_as_resolved": "4%"}, "mean coordination number": {"bar": "missed, with an error in a change of 13% (15% among films), against a bar of 10% and 69% for predicting no change", "least_change_taken_as_resolved": "17%"}}}, "known_limit": "In the comparison with measurements, five of nine films with much La or Zr had a calculated κ of 1.6 to 1.8 times the measured one, though two of LaLuO₃ had a third too little. So a rise in κ that comes from adding either may not be real.", "atoms_in_the_cell": {"Ba": 12, "O": 62, "Ti": 4, "Zr": 21}, "density_g_per_cm3": 5.175, "youngs_modulus_gpa": 82.556, "mean_coordination": 6.405, "mean_bond_length_angstrom": 2.353, "formation_energy_ev_per_atom": -3.512, "static_dielectric_constant": 19.072, "refractive_index": 2.026, "tauc_gap_ev": 4.817, "bulk_modulus_gpa": 74.922, "shear_modulus_gpa": 31.358, "electronic_dielectric_constant": 3.971, "hse06_gap_between_levels_at_gamma_ev": 4.869, "failures": [], "structure_from_the_learned_potential": {"cubic_cell_side_angstrom": 11.521, "positions_angstrom": {"Ba": [[9.058, 8.788, 9.675], [2.919, 5.65, 1.148], [4.079, 0.691, 0.422], [6.017, 9.638, 6.861], [5.501, 5.749, 3.979], [5.389, 5.654, 8.07], [10.968, 4.635, 0.392], [0.104, 0.669, 11.476], [2.451, 0.037, 8.085], [7.253, 0.894, 9.063], [7.039, 10.265, 2.62], [10.733, 4.845, 3.933]], "O": [[6.274, 2.468, 0.587], [8.627, 6.317, 5.101], [0.061, 1.044, 8.57], [0.419, 6.727, 10.212], [2.389, 9.913, 3.663], [2.411, 0.778, 2.837], [6.851, 8.229, 11.165], [9.043, 5.912, 2.278], [6.316, 3.318, 4.85], [4.57, 8.022, 8.857], [1.687, 9.032, 8.902], [6.068, 5.551, 0.98], [10.699, 0.785, 5.629], [9.963, 8.382, 6.76], [6.203, 2.824, 7.48], [4.733, 9.775, 1.09], [7.739, 1.921, 2.739], [0.035, 9.948, 5.392], [1.089, 7.977, 1.442], [4.374, 3.639, 2.144], [3.275, 9.574, 6.558], [1.498, 3.498, 1.424], [5.028, 9.874, 4.412], [8.812, 6.08, 10.951], [2.334, 1.607, 10.401], [10.788, 7.656, 3.626], [0.882, 3.707, 6.828], [7.97, 4.979, 7.402], [10.104, 2.198, 1.754], [4.036, 4.057, 10.686], [9.005, 3.25, 10.819], [1.998, 10.319, 0.359], [5.21, 0.596, 2.845], [8.438, 10.619, 7.552], [2.241, 6.056, 7.931], [1.868, 4.676, 4.054], [9.8, 6.393, 8.574], [7.465, 7.583, 7.67], [3.222, 7.968, 11.366], [9.282, 3.119, 4.907], [8.464, 0.12, 4.541], [1.229, 4.2, 9.843], [0.313, 2.073, 3.779], [3.963, 2.292, 4.369], [1.954, 7.408, 5.655], [3.952, 4.558, 6.083], [10.99, 9.433, 11.365], [6.994, 7.501, 2.914], [3.377, 2.627, 8.054], [9.007, 8.497, 1.685], [3.652, 7.516, 2.932], [8.603, 9.068, 4.573], [5.206, 10.688, 9.846], [8.456, 0.286, 11.412], [2.193, 0.554, 5.551], [8.868, 2.107, 7.457], [10.422, 3.929, 8.635], [10.974, 10.897, 2.677], [11.392, 6.07, 6.389], [6.677, 4.397, 9.976], [4.853, 0.569, 6.204], [4.672, 7.311, 5.991]], "Ti": [[2.681, 3.166, 9.676], [8.68, 7.494, 3.654], [8.85, 6.817, 6.968], [5.701, 4.094, 11.463]], "Zr": [[3.893, 0.106, 4.421], [5.044, 8.938, 10.702], [2.933, 9.146, 1.728], [5.73, 2.462, 3.042], [2.931, 8.011, 7.727], [8.68, 4.739, 9.438], [8.37, 1.993, 0.744], [0.228, 5.495, 8.5], [9.63, 1.55, 3.741], [4.57, 2.58, 6.372], [1.215, 8.476, 10.804], [3.6, 8.458, 4.745], [7.73, 6.806, 0.974], [7.805, 3.316, 6.31], [10.923, 2.244, 7.303], [2.049, 5.129, 6.005], [2.15, 2.8, 3.104], [10.887, 9.055, 1.883], [9.484, 10.51, 5.894], [0.835, 0.04, 4.237], [11.494, 7.95, 5.474]]}}, "structure_relaxed_by_dft": {"cubic_cell_side_angstrom": 11.506, "positions_angstrom": {"Ba": [[9.043, 8.787, 9.672], [2.895, 5.651, 1.118], [4.094, 0.694, 0.416], [6.006, 9.633, 6.876], [5.461, 5.721, 3.976], [5.359, 5.644, 8.061], [10.934, 4.622, 0.381], [0.126, 0.692, 11.49], [2.47, 0.04, 8.088], [7.277, 0.912, 9.05], [7.036, 10.233, 2.616], [10.734, 4.828, 3.91]], "O": [[6.251, 2.474, 0.611], [8.603, 6.284, 5.102], [0.075, 1.051, 8.563], [0.41, 6.735, 10.206], [2.412, 9.922, 3.669], [2.413, 0.779, 2.825], [6.831, 8.2, 11.147], [9.029, 5.889, 2.265], [6.306, 3.319, 4.84], [4.555, 8.015, 8.842], [1.671, 9.038, 8.883], [6.029, 5.534, 0.989], [10.692, 0.777, 5.621], [9.961, 8.367, 6.763], [6.216, 2.812, 7.468], [4.728, 9.765, 1.09], [7.734, 1.936, 2.751], [0.04, 9.926, 5.371], [1.077, 7.991, 1.446], [4.304, 3.597, 2.152], [3.266, 9.567, 6.54], [1.465, 3.493, 1.413], [5.046, 9.847, 4.419], [8.787, 6.042, 10.934], [2.344, 1.621, 10.395], [10.764, 7.636, 3.612], [0.898, 3.675, 6.788], [7.951, 4.986, 7.395], [10.089, 2.226, 1.743], [4.025, 4.07, 10.663], [8.98, 3.195, 10.77], [2.009, 10.324, 0.345], [5.218, 0.581, 2.848], [8.429, 10.607, 7.546], [2.253, 6.045, 7.923], [1.886, 4.685, 4.031], [9.777, 6.393, 8.561], [7.437, 7.583, 7.672], [3.21, 7.967, 11.353], [9.298, 3.108, 4.91], [8.455, 0.105, 4.531], [1.23, 4.212, 9.833], [0.328, 2.081, 3.772], [3.971, 2.274, 4.368], [1.954, 7.405, 5.647], [3.954, 4.545, 6.077], [10.976, 9.451, 11.361], [6.977, 7.468, 2.912], [3.388, 2.632, 8.048], [8.982, 8.467, 1.662], [3.637, 7.512, 2.92], [8.587, 9.029, 4.579], [5.201, 10.682, 9.819], [8.428, 0.259, 11.438], [2.201, 0.566, 5.56], [8.866, 2.138, 7.457], [10.433, 3.936, 8.628], [10.927, 10.906, 2.694], [11.401, 6.049, 6.381], [6.66, 4.378, 9.952], [4.857, 0.551, 6.214], [4.664, 7.288, 5.978]], "Ti": [[2.677, 3.177, 9.659], [8.656, 7.457, 3.658], [8.818, 6.813, 6.967], [5.69, 4.091, 11.436]], "Zr": [[3.901, 0.09, 4.422], [5.032, 8.933, 10.686], [2.923, 9.147, 1.731], [5.721, 2.452, 3.033], [2.914, 8.008, 7.714], [8.665, 4.711, 9.412], [8.35, 1.982, 0.75], [0.23, 5.515, 8.496], [9.638, 1.533, 3.727], [4.579, 2.566, 6.365], [1.207, 8.492, 10.791], [3.608, 8.444, 4.736], [7.708, 6.788, 0.97], [7.803, 3.33, 6.284], [10.922, 2.243, 7.277], [2.049, 5.118, 5.993], [2.183, 2.815, 3.078], [10.851, 9.057, 1.892], [9.475, 10.484, 5.885], [0.847, 0.057, 4.245], [11.475, 7.935, 5.463]]}}, "run_times": ["melt and quench on the learned potential PET-MAD-S 1.6 (with VASP's single points, to correct its pressure), 6 runs (99 to 101 atoms): 4,498 to 5,529 s each on 4 vCPUs (AMD EPYC, Intel Xeon).", "r²SCAN+rVV10 relaxation in VASP, 6 runs (99 to 101 atoms): 421 to 1,488 s each on 16 vCPUs (AMD EPYC, Intel Xeon).", "r²SCAN response to a field in VASP, 4 runs (99 to 101 atoms): 1,454 to 3,040 s each on 16 vCPUs (AMD EPYC, Intel Xeon).", "r²SCAN+rVV10 force constants in VASP, 4 runs (99 to 101 atoms): 567 to 890 s each on 16 vCPUs (AMD EPYC, Intel Xeon).", "r²SCAN+rVV10 elastic constants in VASP, 5 runs (99 to 101 atoms): 1,231 to 2,272 s each on 16 vCPUs (AMD EPYC).", "HSE06 levels in VASP, 4 runs (99 to 101 atoms): 367 to 484 s each on 16 vCPUs (AMD EPYC).", "r²SCAN optical spectrum in VASP, 4 runs (99 to 101 atoms): 1,038 to 1,619 s each on 16 vCPUs (AMD EPYC).", "r²SCAN+rVV10 elastic constants in VASP, with no result: 1,868 s on 16 vCPUs (AMD EPYC)."]}